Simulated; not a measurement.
{"formula": "Ca2MgAl2Si3O12", "space_group": "P1", "property": "refractive index and optical absorption", "method": {"name": "r²SCAN by independent particles, moved to HSE06's gap, without excitons, local fields, phonons or spin–orbit coupling", "program": "dft", "known_error": "In our tests on 54 crystals with direct gaps over 1.2 eV, it missed the refractive index measured below the gap by 3% on average, while Abbe numbers were about a quarter too high, and absorption near the edge was often only half the measured."}, "notes": ["The onsets share the error of HSE06's gap. In our tests on 19 crystals other than halides to which it gave over 6 eV, HSE06 missed the measured gap, mostly an edge of absorption, by 0.65 eV on average, and was usually too narrow.", "The remaining notes are on the crystal's structure and ground state.", "The gap in r²SCAN is typically 20 to 30% too narrow, by our tests."], "structure": {"cell": {"a": 5.287, "b": 6.507, "c": 6.523, "alpha": 84.25, "beta": 78.28, "gamma": 77.63}, "sites": [["Ca", "1a", 0, 0, 0], ["Ca", "1a", 0.4962, 0.3882, 0.6091], ["Mg", "1a", 0.9878, 0.6062, 0.4006], ["Al", "1a", 0.4906, 0.7883, 0.2228], ["Al", "1a", 0.5245, 0.8859, 0.6958], ["Si", "1a", 0.0259, 0.0805, 0.5061], ["Si", "1a", 0.4719, 0.3141, 0.1176], ["Si", "1a", 0.966, 0.505, 0.9318], ["O", "1a", 0.0525, 0.5889, 0.6972], ["O", "1a", 0.1278, 0.8957, 0.338], ["O", "1a", 0.2364, 0.3334, 0.98], ["O", "1a", 0.2495, 0.0851, 0.6456], ["O", "1a", 0.3882, 0.4986, 0.2795], ["O", "1a", 0.4202, 0.8016, 0.954], ["O", "1a", 0.5587, 0.0734, 0.1989], ["O", "1a", 0.5956, 0.7224, 0.4879], ["O", "1a", 0.7389, 0.3598, 0.9456], ["O", "1a", 0.7718, 0.0322, 0.6831], ["O", "1a", 0.8635, 0.676, 0.1088], ["O", "1a", 0.9261, 0.3086, 0.4015]], "relaxed_in": "r²SCAN", "starting_structure": "a calculated one from the Alexandria database"}, "values": {"refractive_index_at_long_wavelengths": 1.68, "electronic_permittivity": 2.81, "refractive_index_at_589_nm": 1.69, "refractive_index_at_589_nm_by_polarisation": {"at 45° from a": 1.68, "at 46° from c": 1.69, "another way at 45° from a": 1.7}, "birefringence_at_long_wavelengths": 0.028, "birefringence_at_589_nm": 0.029, "abbe_number": 74, "onset_of_direct_absorption_at_1_per_μm_eV": 7.03, "onset_above_band_gap_eV": 0.13, "onset_of_direct_absorption_at_10_per_μm_eV": 8.01, "direct_absorption_at_589_nm_per_μm": 0, "efficiency_of_an_ideal_solar_cell_0.5_μm_thick_by_direct_absorption_percent": 0.0}, "measured": ["Measured on CaMg0.5AlSi1.5O6 (alloy, clinopyroxene, C2/c): refractive index 1.714 (at 589 nm, greatest principal value).", "Measured on CaMg0.5AlSi1.5O6 (alloy, clinopyroxene, C2/c): refractive index 1.682 (at 589 nm, least principal value)."], "ground_state": {"method": "r²SCAN", "program": "dft", "energy_above_hull_meV_per_atom": 15, "magnetic_order": "none"}, "notes_on_the_results": {"notes": ["Every transition is moved up by 1.04 eV, which makes the least direct gap 6.93 eV, as in HSE06. The band gap in HSE06 is 6.90 eV, and without phonons nothing is absorbed between the two.", "The transition across r²SCAN's least direct gap, at Γ, is allowed: its Kane energy 2|p|²/m is 1.36 eV, as a mean over polarisations.", "Some polarisation reaches 1 per μm at 6.94 eV, and at 7.44 eV all of them do, a spread of 0.50 eV. The first polarisation lies at 34° from a and the last at 31° from c, 83° apart.", "Up to 14 eV, the mean ε₂, smoothed by 0.1 eV, has a peak of 3.7 at 10.7 eV.", "The remaining notes are on the crystal's structure and ground state.", "Another structure of this formula, one from the Materials Project in space group P-1, lies 10 meV per atom below the crystal."]}, "run_times": {"this_property": ["HSE06 single point with band energies (20 atoms, 30 k-points, bands at 9 k-points): 27 s on 16 vCPUs (AMD EPYC).", "r²SCAN single point with independent-particle optics (20 atoms, 80 k-points, 125 bands, k·p interpolation between the k-points): 33 s on 16 vCPUs (AMD EPYC).", "r²SCAN single point with independent-particle optics (20 atoms, 80 k-points, 1 k-point for the optics, 47 empty bands): 15 s on 16 vCPUs (AMD EPYC).", "Together these used 20 vCPU-minutes."]}}